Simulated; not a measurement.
{"formula": "HfB2", "space_group": "P6/mmm", "property": "the elastic constants, and the bulk, shear and Young's moduli", "method": {"name": "small strains, starting from the crystal as relaxed in PBE", "program": "our DFT code", "run_in": "PBE", "as_run": ["Our DFT code strained the relaxed crystal, in PBE."], "in_general": "The cell is strained slightly along each independent direction, its atoms are relaxed, and the elastic constants are read from the stresses, in the ground state's own method and magnetic order. The moduli are Hill's means for a dense polycrystal at 0 K. They say how a perfect crystal gives at first, and nothing of when it yields or breaks. Our DFT code, VASP or ABINIT gives the forces and stresses, and our own scripts fit the constants to them. Outside our DFT code they also relax the atoms, and they correct VASP's stress for its cutoff."}, "notes": ["Our DFT code strained the relaxed crystal, in PBE."], "structure": {"cell": {"a": 3.146, "c": 3.486}, "sites": [["Hf", "1a", 0, 0, 0], ["B", "2d", "1/3", "2/3", 0.5]], "relaxed_in": "PBE", "starting_structure": "a measured one from the Crystallography Open Database"}, "values": {"bulk_modulus_in_GPa": 250, "shear_modulus_in_GPa": 241, "Young's_modulus_in_GPa": 546}, "notes_on_the_results": {"notes": ["Elastic constants in GPa (atoms relaxed under strains of about 2%, x along a and y in the plane of a and b): C₁₁ = 594, C₁₂ = 66.6, C₁₃ = 122, C₃₃ = 443, C₄₄ = 258.", "A polycrystal, by Hill's mean: bulk modulus 250 GPa, shear modulus 241 GPa, Young's modulus 546 GPa, Poisson's ratio 0.14."]}, "run_times": {"this_calculation": ["Our DFT code, PBE relaxation in a fixed cell for the elastic constants, 2 runs (3 atoms, 11,109 k-points, 1 step): 3 to 4 s each on 4 vCPUs (AMD EPYC).", "Our DFT code, PBE relaxation in a fixed cell for the elastic constants, 2 runs (3 atoms, 11,109 k-points, 3 steps): 12 to 28 s each on 16 vCPUs.", "Together these used 11 vCPU-minutes."]}}